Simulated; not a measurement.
{"formula": "Mg2Ag12Ga7", "space_group": "P-3", "property": "relaxed structure and formation energy", "method": {"name": "r²SCAN", "program": "dft", "known_error": "On alloys and other crystals with few anions or none in our tests, it missed measured formation enthalpies by 0.05 eV per atom and volumes by 1.5% on average. Its competing phases and elements may have used any of our builds. Put on one zero, their energies agreed within 0.13 meV per atom in nine of ten, but about one magnetic run in fifty ended in another state."}, "notes": ["A learned potential took the relaxation's first steps, and DFT finished it. No distortion of lower symmetry was looked for, except any that an order of spins or orbitals brings, so the crystal may be unstable against one.", "The hull is built from a list of measured and predicted phases of these elements, in the same method. Most of those were relaxed by a learned potential and then loosely by DFT, which in a few left the potential's cell as it was.", "In our tests the cohesive energies of 22 transition metals missed by 0.4 eV per atom on average, and a compound carries its elements' errors in proportion.", "The states at the Fermi level are averaged over about 0.1 eV.", "A label such as Ag1 counts that element's sites, in the structure's order.", "The formation energy is relative to hcp Mg, fcc Ag and α-Ga.", "Our list of phases has no other structure of this formula, so none was compared."], "structure": {"cell": {"a": 11.856, "c": 2.958}, "sites": [["Mg", "2d", "1/3", "2/3", 0.2506], ["Ag", "6g", 0.0738, 0.2449, 0.2532], ["Ag", "6g", 0.089, 0.4679, 0.7488], ["Ga", "1a", 0, 0, 0], ["Ga", "6g", 0.1349, 0.711, 0.7524]], "relaxed_in": "r²SCAN", "before_relaxation": {"source": "a calculated one from the Alexandria database", "space_group": "P-3", "cell": {"a": 11.984, "c": 3.001}, "sites": [["Mg", "2d", "1/3", "2/3", 0.2501], ["Ag", "6g", 0.0753, 0.246, 0.2528], ["Ag", "6g", 0.0915, 0.4703, 0.7495], ["Ga", "1a", 0, 0, 0], ["Ga", "6g", 0.1321, 0.7105, 0.7499]]}}, "values": {"formation_energy_eV_per_atom": -0.042, "energy_above_hull_meV_per_atom": 13, "cohesive_energy_eV_per_atom": 2.79, "band_gap_eV": 0.0, "states_at_fermi_level_per_eV_per_atom": 0.3, "unenhanced_sommerfeld_coefficient_mJ_per_K2_per_mol_of_atoms": 0.72, "density_g_per_cm3": 8.44, "volume_Å3_per_atom": 17.15, "magnetic_order": "none", "dimensions_of_bonding": 3, "is_polar": false, "nearest_neighbours_Å": {"Ag–Ga": 2.65, "Mg–Mg": 2.96}, "neighbours": {"Mg": "2 Mg at 2.96 Å, 6 Ga at 3.04 Å and 6 Ag at 3.05 Å", "Ag1": "4 Ga (1 at 2.69, 1 at 2.77 and 2 at 2.79 Å) and 8 Ag (1 at 2.95, 5 at 2.96 and 2 at 2.98 Å)", "Ag2": "4 Ga at 2.65 to 2.85 Å, 6 Ag (1 at 2.95, 3 at 2.96 and 2 at 2.97 Å) and 2 Mg at 3.05 Å [anticuboctahedron]", "Ga1": "6 Ag at 2.69 Å and 2 Ga at 2.96 Å", "Ga2": "7 Ag at 2.65 to 2.85 Å, 2 Ga at 2.96 Å and 2 Mg at 3.04 Å"}, "lowest_mixture_of_other_formulas": [{"formula": "Ag7Ga2", "space_group": "P-62m", "share_of_atoms": 0.643, "formation_energy_eV_per_atom": -0.014, "structure_is_by_analogy": true}, {"formula": "Mg2Ga5", "space_group": "I4/mmm", "share_of_atoms": 0.25, "formation_energy_eV_per_atom": -0.137, "structure_is_from": "the Materials Project"}, {"formula": "Mg2Ag6Ga", "space_group": "P4_2/mnm", "share_of_atoms": 0.107, "formation_energy_eV_per_atom": -0.114, "structure_is_from": "Alexandria"}], "energy_above_that_mixture_meV_per_atom": 13}, "notes_on_the_results": {"notes": ["The relaxed crystal is itself among the listed phases, one from Alexandria.", "No lower state came from starting with parallel spins."]}, "run_times": {"relaxation_and_ground_state": ["The learned potential PET-MAD, first guess at the structure, which DFT may not use (21 atoms): 19 s on 4 vCPUs (Intel Xeon).", "r²SCAN single point, 2 runs (21 atoms): 36 s (90 k-points, light settings) and 41 s (32 k-points, spin-polarised) on 4 vCPUs (Intel Xeon).", "r²SCAN single point, 3 runs (21 atoms): from 21 s (90 k-points, spin-polarised, light settings) to 37 s (324 k-points) on 16 vCPUs (Intel Xeon), summing to 87 s.", "r²SCAN relaxation, 2 runs (21 atoms, 4 steps): 25 s (120 k-points) and 44 s (324 k-points) on 16 vCPUs (Intel Xeon).", "r²SCAN single point with band energies (21 atoms, 162 k-points, bands at 132 k-points): 51 s on 16 vCPUs (Intel Xeon).", "Together these used 62 vCPU-minutes."]}}